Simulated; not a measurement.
{"step": "CH2NH2* → CHNH2* + H*", "face": "C54-TiSi₂(111)", "about": "Part of a network of reactions for the thermal atomic layer deposition of TiSi2 on itself. The slab was cut from the crystal at rev-vdW-DF2's lattice (a = 4.805, b = 8.267, c = 8.541 Å), and is 6.9 Å thick, with its lowest 42% of atoms held and Si outermost. In rev-vdW-DF2 it had the lowest surface energy of 26 endings of 9 low-index faces that aren't polar, each in its smallest cell, at chemical potentials midway between those of the film's equilibria with its two neighbouring solids. In rev-vdW-DF2's tests of this slab with Cl, CO and an adatom, a finer k-mesh than the energies' moved an energy of adsorption by up to 0.01 eV (1.1%), a wider cell (where the site was the same) by 0.006 eV (0.5%), and more held layers by 0.04 eV (3.5%), where the percentages are of those energies' mean size. The film is taken to be this form of the crystal, though it may grow in another, or be amorphous.", "method": "Plane-wave PAW DFT in our DFT code. rev-vdW-DF2 made the structures and vibrations, from starts that learned potentials proposed, and r²SCAN+rVV10, optB88-vdW and RPBE are single points on those structures. optB88-vdW is close kin to rev-vdW-DF2, so their agreement shows little, and RPBE has no dispersion, so it binds large fragments too weakly. A star marks what is adsorbed. Each fragment is alone in its cell on a clean face, where a film that grows is crowded and rough. Energies are electronic, with no zero-point energy unless they say so. The slab is Ti24Si48, with its lowest 30 atoms held, in a cell of 1.36 nm² by 22.5 Å, with a dipole correction. Its k-mesh is 2×2 shifted for structures and 3×3 for energies, which are extrapolated from a Gaussian smearing of 0.2 eV. Each energy had a search for lower electronic states. rev-vdW-DF2's also tested for a magnet, and the other methods have spin only where it found one. Wavenumbers are with the slab held still, so by the reduced mass the stretch of a bond to one of its atoms is too low, by up to about half where that atom is much the lighter. Reactants and products are each at their lowest found, and apart, from runs that aren't among those timed here. Atoms count as bonded within 1.22 times the sum of their covalent radii plus 0.1 Å, and hollows of different stacking aren't told apart.", "search": "The learned potential PET-MAD began 18 scans and 40 guesses with the bonds half made, and refined the lowest, which it also tried at 24 other places. Another learned potential climbed from 32 copies of the lowest tops. DFT tried 3 of the lowest paths, and a lower one may exist. Moves between sites and conformers are taken to be faster than the step. One calculator jumped between all these structures, which is the likely cause of any warning on its trajectory's energy.", "known_errors": ["Against 15 barriers of small molecules on Ru, Rh, Ir and NiAl, derived from measurements (three are those of functionals that match molecular beams, one of them RPBE), the mean absolute error was 0.41 eV (46% of the mean size) in rev-vdW-DF2, 0.50 (55%) in r²SCAN+rVV10, 0.35 (39%) in optB88-vdW and 0.16 (18%) in RPBE. On average rev-vdW-DF2 put the 7 from the gas 0.56 eV (77%) too low, the 5 splittings on the surface 0.29 eV (31%) too low and the 3 recombinations 0.28 eV (22%) too high. In rev-vdW-DF2, 29 differences between them of over 0.2 eV (0.87 on average) were 58% off, and 86% had the right sign. So rev-vdW-DF2 missed our pass mark (0.2 eV and 25%, with differences under 50% off and 85% right in sign). RPBE met it. Trends between faces are barely tested. No measured case had a halogen, a precursor or a large ligand, or was on Mo or a silicide.", "A random 162 steps were searched again on PET-MAD alone, about three times as hard and from another seed. In rev-vdW-DF2 its top was over 0.1 eV lower (about 14% of a typical barrier) in 24, and that much higher in 11. Only 10 of the lower ones were converged saddles that lead to the products, and those were at most 0.5 eV lower.", "As a test of the program alone, VASP made r²SCAN+rVV10 single points on the same structures for 1099 steps of smaller fragments without spin. Its barriers differed from our DFT code's by a mean 0.004 eV (0.6% of their mean size), and by at most 0.03."], "outcome": "The top is a saddle that was converged on DFT's forces, with a negative curvature along its mode. DFT relaxations from its two sides gave the structures before and after it. Those could stop at 0.05 eV/Å, so either may be a shelf and no true minimum.", "top_above_the_reactants_eV": {"rev-vdW-DF2": 0.96, "r²SCAN+rVV10": 1.06, "optB88-vdW": 1.05, "RPBE": 1.21, "range": "0.25 eV, 23% of their mean size (0.10 eV without RPBE)"}, "reaction_energy_eV": {"rev-vdW-DF2": 0.27, "r²SCAN+rVV10": 0.31, "optB88-vdW": 0.3, "RPBE": 0.49, "range": "0.22 eV, 64% of their mean size (0.04 eV without RPBE)", "signs": "agree"}, "rates": {"about": "By transition-state theory, at kT/h over the highest in free energy of the top and the two sides, with no tunnelling, diffusion or count of equivalent paths. Where two fragments meet, a constant is per site, and is to be multiplied by both coverages. The adsorbate's atoms vibrate harmonically on a rigid slab, with imaginary modes and those under 50 cm⁻¹ raised to that, which understates the entropy of what is loosely bound.", "°C": [200, 300, 400], "forward": {"rev-vdW-DF2_zero_point_change_to_the_top_eV": -0.17, "rev-vdW-DF2_prefactor_over_the_top_at_300_°C_per_s": "4.0e+12", "log10_rate_constant_per_s": {"rev-vdW-DF2": [4.2, 5.7, 6.8], "r²SCAN+rVV10": [3.1, 4.8, 6.0], "optB88-vdW": [3.2, 4.9, 6.1], "RPBE": [1.5, 3.5, 4.9], "range": [2.7, 2.2, 1.9], "range_without_RPBE": [1.1, 0.9, 0.8]}}, "backward": {"rev-vdW-DF2_zero_point_change_to_the_top_eV": -0.04, "rev-vdW-DF2_prefactor_over_the_top_at_300_°C_per_s": "7.1e+12", "log10_rate_constant_per_s": {"rev-vdW-DF2": [5.9, 7.1, 8.0], "r²SCAN+rVV10": [5.2, 6.6, 7.6], "optB88-vdW": [5.3, 6.6, 7.6], "RPBE": [5.5, 6.8, 7.8], "range": [0.7, 0.5, 0.4], "range_without_RPBE": [0.7, 0.5, 0.4]}}}, "in_rev-vdW-DF2": {"apart": {"CH2NH2*": "C to 1 Si; N to 1 Ti", "CHNH2*": "C to 1 Si and 1 Ti; N to 1 Ti", "H*": "H to 1 Si and 1 Ti"}, "along_the_path": {"before": {"eV_against_the_top_on_the_structures_mesh": -0.93, "parting_C1–H2_Å": 1.1, "bonded": "C to 1 Si; N to 1 Ti"}, "top": {"eV_against_the_top_on_the_structures_mesh": 0.0, "parting_C1–H2_Å": 1.65, "bonded": "C to 1 Si and 1 Ti; H to 1 Si and 1 Ti; N to 1 Ti"}, "after": {"eV_against_the_top_on_the_structures_mesh": -0.27, "parting_C1–H2_Å": 2.42, "bonded": "C to 1 Si and 1 Ti; H to 1 Si and 2 Ti; N to 1 Ti"}}, "at_the_top": {"bonds_to_the_slab_Å": {"C1–Si(s)": [1.86], "C1–Ti(s)": [2.29], "H2–Ti(s)": [1.82], "H2–Si(s)": [1.9], "N4–Ti(s)": [2.29]}, "own_bonds_Å": {"C1–H3": 1.1, "C1–N4": 1.43, "N4–H5": 1.02, "N4–H6": 1.02}, "bader_charge_e": -1.06, "bader_charges_e": {"C1": -0.53, "H2": -0.27, "H3": 0.06, "N4": -1.09, "H5": 0.39, "H6": 0.39}, "work_function_eV": {"clean": 4.68, "with_it": 4.13}, "d_band_centre_of_the_bonded_atoms_when_clean_eV": 1.13, "largest_move_of_a_slab_atom_Å": 0.62, "wavenumbers_cm-1": "911i 132 258 290 401 548 573 603 785 906 1037 1106 1238 1483 1560 3012 3339 3436", "structure_Å": "C1 0.00 0.00 1.08; H2 -0.39 1.22 0.04; H3 -0.75 0.47 1.73; N4 1.37 0.25 1.39; H5 1.55 1.05 2.00; H6 1.93 -0.56 1.67; Ti(s) 1.08 0.60 -0.85; Si(s) -0.36 -1.58 0.16; Si(s) -0.04 2.98 -0.60"}}, "run_times": ["a search for a fragment's poses with the learned potential PET-MAD (78 atoms): 188 s on 16 vCPUs (AMD EPYC).", "a search for a step's saddles with the learned potential PET-MAD (78 atoms): 816 s on 16 vCPUs (AMD EPYC).", "rev-vdW-DF2 search for a saddle and its ends in our DFT code, with the learned potential PET-MAD choosing the steps (78 atoms): 658 s on 16 vCPUs (AMD EPYC).", "rev-vdW-DF2 relaxation of a slab in our DFT code (72 atoms): 25 s on 16 vCPUs (AMD EPYC).", "rev-vdW-DF2 single point on a slab in our DFT code, with a search for lower electronic states, 3 runs (72 to 78 atoms): 15 to 287 s each on 16 vCPUs (AMD EPYC).", "r²SCAN+rVV10 single point on a slab in our DFT code, with a search for lower electronic states, 2 runs (72 to 78 atoms): 68 to 73 s each on 16 vCPUs (AMD EPYC).", "optB88-vdW single point on a slab in our DFT code, with a search for lower electronic states, 2 runs (72 to 78 atoms): 23 to 54 s each on 16 vCPUs (AMD EPYC).", "RPBE single point on a slab in our DFT code, with a search for lower electronic states, 2 runs (72 to 78 atoms): 31 to 35 s each on 16 vCPUs (AMD EPYC).", "searches for saddles and their ends with a learned potential, and not DFT (78 atoms): 8 s on one shared H100.", "rev-vdW-DF2 force constants of an adsorbate by finite differences in our DFT code (78 atoms): 559 s on 16 vCPUs (AMD EPYC)."]}